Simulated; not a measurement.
{"formula": "Nb3Sb2Te5", "space_group": "I-43m", "property": "self-trapping of a carrier as a small polaron", "of": {"carrier": "hole"}, "method": {"name": "r²SCAN supercell at one k-point, searched from several distortions in PBEsol, with the carrier's self-interaction avoided by taking its energy from an orbital of the distorted, neutral cell and its forces from a run with a twentieth of it", "program": "VASP 6.6.1, with our DFT code for the permittivities", "known_error": "In 34 cases in oxides and halides, of which only three were free holes, it agreed with measurement on whether a carrier traps itself."}, "notes": ["The values leave out spin–orbit coupling."], "caution": "The crystal's structure or ground state is in some doubt; see the notes after the results.", "structure": {"cell": {"a": 9.892}, "sites": [["Nb", "12e", 0.3429, 0, 0], ["Sb", "8c", 0.1659, 0.1659, 0.1659], ["Te", "8c", 0.3368, 0.3368, 0.3368], ["Te", "12d", 0.25, 0.5, 0]], "relaxed_in": "r²SCAN", "starting_structure": "a calculated one from the Materials Project"}, "values": {"trapping_energy_eV": 0.0}, "ground_state": {"method": "r²SCAN", "program": "our DFT code", "energy_above_hull_meV_per_atom": 6, "magnetic_order": "none"}, "notes_on_the_results": {"notes": ["The supercell has 60 atoms, and its images lie 9.9 Å apart. In that cell, at one mean-value k-point, away from Γ, VASP relaxed six starting distortions with PBEsol, in which none bound the hole, and then the likeliest of them with r²SCAN. In r²SCAN, at that k-point, the undistorted cell's highest filled orbital is 65% on Nb, 21% on Te and 14% on Sb, counting only what lies within spheres about the atoms.", "No self-trapped hole was found. From the likeliest starting structure it spread too far to count as localised in both functionals, even when the forces that it exerts on the atoms were artificially increased. So the trapping energy is given as 0. A large polaron, wider than the cell, isn't ruled out.", "A starting distortion around a single atom was calculated for Nb, Sb and Te. A lower state may have been missed, since the starting structures covered one of the two sites of Te.", "The remaining notes are on the crystal's structure and ground state.", "Without spin–orbit coupling, a narrow gap in r²SCAN of a compound of Sb, Te, Hg or Tl can be too wide as well as too narrow."]}, "run_times": {"this_property": ["Our DFT code, r²SCAN DFPT Γ-point phonons, permittivity and Born charges with their ground state (20 atoms, 4×4×4 k-mesh, further k-points of its own for the field's response): 3.5 min on 16 vCPUs (AMD EPYC)."]}}